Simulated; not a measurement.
{"formula": "Y3AsTe2", "space_group": "Immm", "property": "band gap", "method": {"name": "HSE06, without phonons or spin–orbit coupling, but for the values that name the coupling", "program": "dft", "known_error": "In our tests HSE06 closed several narrow gaps, of up to 0.3 eV, and an optical one of 0.75 eV. A zero can also be false where the real crystal has a lower symmetry."}, "notes": ["The calculation keeps the crystal's symmetry, so it could miss a gap that needs orbitals or charges to order, or atoms to pair."], "structure": {"cell": {"a": 4.216, "b": 6.003, "c": 13.025}, "sites": [["Y", "2a", 0, 0, 0], ["Y", "4i", 0, 0, 0.3558], ["As", "2d", 0.5, 0, 0.5], ["Te", "4j", 0.5, 0, 0.174]], "relaxed_in": "r²SCAN+rVV10", "starting_structure": "a calculated one from the Alexandria database"}, "values": {"band_gap_eV": 0.0, "band_gap_with_spin_orbit_eV": 0.0}, "ground_state": {"method": "r²SCAN+rVV10", "program": "dft", "energy_above_hull_meV_per_atom": 30, "band_gap_eV": 0.0, "band_gap_with_spin_orbit_eV": 0.0, "magnetic_order": "none"}, "notes_on_the_results": {"notes": ["When HSE06 is made self-consistent with spin–orbit coupling, there is still no gap.", "The remaining notes are on the crystal's structure and ground state.", "Another structure of this formula, one from Alexandria in space group C2/m, lies 17 meV per atom below the crystal."]}, "run_times": {"this_property": ["HSE06 single point with band energies (6 atoms, 135 k-points, bands at 8 k-points): 45 s on 16 vCPUs (Intel Xeon).", "r²SCAN+SOC single point with band energies (6 atoms, 200 k-points, with a search for the band edges over many further k-points): 20 s on 16 vCPUs (Intel Xeon).", "HSE06+SOC single point with band energies (6 atoms, 135 k-points, bands at 3 k-points): 4.9 min on 16 vCPUs (Intel Xeon).", "r²SCAN single point, 2 runs (6 atoms): 11 s (72 k-points) and 20 s (540 k-points) on 4 vCPUs (Intel Xeon).", "r²SCAN single point with band energies (6 atoms, 320 k-points, bands at 233 k-points): 12 s on 16 vCPUs (Intel Xeon).", "Together these used 1.7 vCPU-hours."]}}